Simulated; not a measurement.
{"formula": "SrMgAuSn2", "space_group": "I-4m2", "property": "electric field gradients and quadrupole couplings", "method": {"name": "r²SCAN", "program": "dft", "known_error": "These runs use's own PAW data, which differ from the ground state's."}, "notes": ["The gradients are for atoms at rest. Vzz is the tensor's principal value of largest size. A coupling is the size of eQVzz/h, for the isotope's tabulated quadrupole moment Q (Stone, IAEA, INDC(NDS)-0833, 2021).", "Spin–orbit coupling is left out, which can move the gradients at and beside Au and Sn. In our tests it moved some heavy elements' by next to nothing, and Bi's in Bi₂Se₃ by over half."], "caution": "Some of these results are doubtful; see the notes after them.", "structure": {"cell": {"a": 4.61, "c": 12.251}, "sites": [["Sr", "2a", 0, 0, 0], ["Mg", "2c", 0, 0.5, 0.25], ["Au", "2d", 0, 0.5, 0.75], ["Sn", "4e", 0, 0, 0.3841]], "relaxed_in": "r²SCAN", "starting_structure": "a calculated one from the Alexandria database"}, "values": {"sites": {"Sr": {"Vzz_1e21_V_per_m2": 1.4, "asymmetry": 0.0, "isotope": "87Sr", "quadrupole_coupling_size_MHz": 10.3, "highest_NQR_line_MHz": 1.72}, "Mg": {"Vzz_1e21_V_per_m2": -0.95, "asymmetry": 0.0, "isotope": "25Mg", "quadrupole_coupling_size_MHz": 4.59, "highest_NQR_line_MHz": 1.38}, "Au": {"Vzz_1e21_V_per_m2": -4.92, "asymmetry": 0.0, "Vzz_axis": "along c", "isotope": "197Au", "quadrupole_coupling_size_MHz": 65.1, "highest_NQR_line_MHz": 32.6}, "Sn": {"Vzz_1e21_V_per_m2": -15.0, "asymmetry": 0.32}}}, "ground_state": {"method": "r²SCAN", "program": "dft", "energy_above_hull_meV_per_atom": 48, "magnetic_order": "none"}, "notes_on_the_results": {"notes": ["At Au, a coarser mesh of k-points changes the gradient by 7%.", "By Löwdin's projections in the DFT code, Au's d orbitals hold 9.71 electrons, and dxy + dx²−y² − (dxz + dyz)/2 − dz² is +0.02, with z along the axis of Vzz. These counts move charge from anions to cations, so they compare only between sites with like neighbours, and to about 0.03 electron. A positive imbalance makes Vzz more positive, but uneven p orbitals, which aren't counted, often outweigh it.", "The gradient at Au is less sure than the known error says. Those of linear gold(I) were 11 to 38% too small, and those of square-planar gold(III) up to 1.9 mm/s off, most of all where the measured one is near zero.", "At Sr, Mg and Sn, a coarser mesh of k-points may change the gradient by up to a quarter, or by 0.04 × 10²¹ V/m² where it is small."]}, "run_times": {"this_property": ["r²SCAN single point with electric field gradients (5 atoms, 3,087 k-points): 52 s on 4 vCPUs (Intel Xeon).", "r²SCAN single point with electric field gradients on a coarser k-mesh as a check (5 atoms, 1,600 k-points): 43 s on 4 vCPUs (Intel Xeon).", "r²SCAN single point (5 atoms, 800 k-points): 18 s on 4 vCPUs (AMD EPYC).", "Together these used 7.5 vCPU-minutes."]}}